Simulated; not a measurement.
{"formula": "YCu4Au3O12", "space_group": "Im-3", "property": "magnetic ground state among collinear orders", "method": {"name": "r²SCAN", "program": "dft", "known_error": "On insulators without a U in our tests, it told rightly whether a magnet has a net moment or is an antiferromagnet in 124 of 135, missed measured ordered moments by 0.4 μB on average, and gave an order to 9 of 22 that really have none. Its competing phases and elements may have used any of our builds. Put on one zero, their energies agreed within 0.13 meV per atom in nine of ten, but about one magnetic run in fifty ended in another state."}, "notes": ["The moments are spins alone, and a site's is that within a sphere whose radius is about 0.4 of its atom's shortest bond.", "The values with spin–orbit coupling rest on a further run, with no atom moved and the spins started along c. All the others leave it out."], "caution": "Some of these results are doubtful; see the notes after them.", "structure": {"cell": {"a": 7.446}, "sites": [["Y", "2a", 0, 0, 0], ["Cu", "8c", 0.25, 0.25, 0.25], ["Au", "6b", 0, 0.5, 0.5], ["O", "24g", 0, 0.1732, 0.294]], "relaxed_in": "r²SCAN", "starting_structure": "a calculated one from the Alexandria database"}, "values": {"magnetic_order": "antiferromagnetic", "kind_of_order_is_decided_in_this_method": true, "net_moment_μB_per_formula_unit": 0.0, "site_moments_μB": {"Cu": [0.79, -0.79]}, "with_spin_orbit": {"sizes_of_spin_moments_μB": {"Cu": 0.79}}, "without_it_on_the_same_k_points": {"sizes_of_spin_moments_μB": {"Cu": 0.79}}, "list_of_orders": [{"order": "the ground state's order (spins opposed in all of the Cu–Cu pairs at 3.72 Å)", "energy_meV_per_magnetic_atom": -150}, {"order": "spins opposed in 2/3 of the Cu–Cu pairs at 3.72 Å", "energy_meV_per_magnetic_atom": -56}, {"order": "spins opposed in 1/3 of the Cu–Cu pairs at 3.72 Å (0.4 μB on Cu)", "energy_meV_per_magnetic_atom": -5.1}, {"order": "parallel spins (0.2 μB on Cu)", "energy_meV_per_magnetic_atom": -4.8}, {"order": "no moments", "energy_meV_per_magnetic_atom": 0}]}, "ground_state": {"method": "r²SCAN", "program": "dft", "energy_above_hull_meV_per_atom": 0}, "notes_on_the_results": {"notes": ["By their coarse meshes of k-points, the list's energies can be several meV off.", "Spins are opposed in all of the Cu–Cu pairs at 3.72 Å and in none at 5.26 Å. The spins form alternating (111) layers, 2.1 Å apart. The pairs that O bridges at over 140° are Cu–O–Cu at 3.72 Å (141°), all opposed.", "This is the lowest state found from ten collinear starts. The list's distances and energies, per Cu, are from rougher runs with fewer k-points, on the structure relaxed from parallel spins. With the two compared states relaxed and with the full k-points, this state lies 142 meV per Cu below the state without moments. In the list, the states at −56, −5.1, −4.8 and 0 are metals.", "Without a U, the gap in r²SCAN of a compound with moments on an open d shell can be several times too narrow."]}}